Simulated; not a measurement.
{"formula": "Sr2IrPd3Sb4", "space_group": "P-4m2", "property": "optical response and colour of a metal", "method": {"name": "r²SCAN", "program": "dft", "known_error": "In our tests on 21 metals, its reflectance near 633 nm missed the measured one by 4 percentage points in the median, but by 19 to 28 in copper, TiN and AuAl₂, and in an earlier test by 38 in VN."}, "notes": ["The spectrum is that of independent particles, without local fields or spin–orbit coupling. The free electrons' damping isn't calculated, but taken as 0.1 eV. The transitions between bands are smeared by 0.1 eV, and their lifetimes, which would smooth peaks and dips, are left out.", "A reflectance is a flat surface's at normal incidence, and the colour is that of its mirror reflection in daylight. They and ε are means over polarisations. The film is free-standing and has that mean ε, and the sunlight is AM1.5G. The sphere is far smaller than the wavelength, and a value for a range is a mean over photon energy.", "The lowest plasmon is taken as the first energy at which ε₁ rises through zero with an ε₂ under 2, or under 5 if that zero is sharp. The strongest peak of energy loss can lie far higher. Over 8 eV ε₁ often grazes zero, so the plasmon can be many eV wide, and another zero could have counted. Its energy hasn't been tested against measurement."], "structure": {"cell": {"a": 4.654, "c": 10.717}, "sites": [["Sr", "2g", 0, 0.5, 0.2434], ["Ir", "1a", 0, 0, 0], ["Pd", "1b", 0.5, 0.5, 0], ["Pd", "2g", 0, 0.5, 0.6316], ["Sb", "1c", 0.5, 0.5, 0.5], ["Sb", "1d", 0, 0, 0.5], ["Sb", "2g", 0, 0.5, 0.8784]], "relaxed_in": "r²SCAN", "starting_structure": "a calculated one from the Alexandria database"}, "values": {"unscreened_plasma_energy_of_free_electrons_eV": 3.99, "least_unscreened_plasma_energy_over_polarisations_eV": 1.53, "polarisation_of_plasmon_and_onset": "across c", "lowest_plasmon_eV": 13.57, "interband_onset_eV": null, "reflectance_percent": {"450 nm": 34, "550 nm": 43, "633 nm": 54, "650 nm": 57}, "permittivity_at_633_nm": {"ε1": -4.5, "ε2": 8.6}, "interband_ε2": {"0.5 eV": 58, "0.75 eV": 45, "1 eV": 28, "1.25 eV": 22, "1.5 eV": 15, "2 eV": 8.3, "3 eV": 6.8, "5 eV": 7.7}, "plasmonic_quality_−ε1/ε2_at_633_nm": 0.52, "colour_CIELAB": {"L*": 72, "a*": 8, "b*": 13, "C*": 15}, "sunlight_absorbed_by_an_opaque_piece_percent": 42, "daylight_through_a_10_nm_film_percent": 49, "width_of_hyperbolic_range_eV": 0.13, "absorption_of_a_small_sphere_in_water_um2_per_um3": {"400 to 700 nm": 28, "700 to 1350 nm": 6.2}, "mean_interband_ε2_from_800_to_2500_nm": 33}, "ground_state": {"method": "r²SCAN", "program": "dft", "energy_above_hull_meV_per_atom": 46, "magnetic_order": "none"}, "notes_on_the_results": {"notes": ["The free electrons' plasma energy is 3.99 eV (4.8 across c and 1.5 along c). The plasmon is given for light polarised across c, where the crystal conducts best. That polarisation's ε₁ first rises through zero at 2.39 eV, but with an ε₂ of 6.1 that is too damped to count as a plasmon. The lowest zero that is sharp, or has little loss, is the plasmon at 13.57 eV.", "Up to 8 eV, the mean ε₂ of the transitions between bands has local peaks of 7.9 at 3.4 eV and 6.1 at 7.4 eV. For light polarised across c, the ε₂ of the transitions between bands is already over 1 at 0.3 eV, the lowest energy that is looked at, so no onset is given. A clear window, in which it stays under 1 just above the plasmon, is looked for only where the plasmon lies under 5 eV.", "At 633 nm, depending on the polarisation, it reflects 56% across c and 51% along c, a contrast of 5 points.", "Between 0.5 and 5 eV, a small sphere of it in water absorbs with its most prominent peak at 2.26 eV, where its cross-section for each volume is 35 μm² per μm³ and ε is −2.0 + 6.0i for the polarisation that absorbs most. By 5 eV that cross-section has risen further, to 50. The sphere's plasmon needs ε₁ near −3.5 and a small ε₂.", "From 0.39 eV to 0.52 eV the crystal is hyperbolic: ε₁ is negative for one polarisation and positive for another, and in both larger in size than ε₂. The loss matters least at 0.44 eV, where ε is −111 + 91i across c and 44 + 37i along c. Its lower end is set by the positive ε₁, and just beyond it ε is 36 + 37i along c. Its upper end is set by the positive ε₁, and just beyond it ε is 50 + 52i along c."]}, "run_times": {"this_property": ["r²SCAN single point with independent-particle optics (10 atoms, 256 k-points, 128-point k-mesh for the optics, 174 bands, k·p interpolation between the k-points): 2.8 min on 4 vCPUs (AMD EPYC)."]}}